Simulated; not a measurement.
{"film": "NbSi2", "face": "NbSi₂(10-12)", "precursor": "NbBr5", "co_reactants": ["SiH3N(CH3)2"], "about": "A calculated cycle of thermal atomic layer deposition (ALD), in growth on one face of the film itself, so it says nothing of nucleation on another material. Its values are calculated, and use a measurement only where they say so. The precursor and the process may never have been tried, and volatility wasn't calculated. * marks an adsorbed species, (g) a gas and (s) a solid. Formulas show which atoms are joined, and no multiple bonds.", "caveat": "In rev-vdW-DF2's tests of this slab with Cl, CO and an adatom, a finer k-mesh than the energies' moved an energy of adsorption by up to 0.006 eV (0.5%), a wider cell (where the site was the same) by 0.01 eV (1.0%), and more held layers by 0.03 eV (2.5%), where the percentages are of those energies' mean size.", "series": ["Thermal ALD on NbSi₂(10-12) with SiH3N(CH3)2, in which the metal's precursor changes", "Thermal ALD on NbSi₂(10-12) from NbBr5, in which the co-reactant changes", "Thermal ALD from NbBr5 and SiH3N(CH3)2, in which the film or its face changes"], "conditions": "NbBr5 at 10 Pa for 2 s, then SiH3N(CH3)2 at 100 Pa for 10 s, each followed by 5 s in vacuum.", "method": {"slab": "The slab was cut from the crystal at rev-vdW-DF2's lattice (a = 4.810, c = 6.607 Å), and is 7.6 Å thick, with its lowest 52% of atoms held and Si outermost. In rev-vdW-DF2 it had the lowest surface energy, by only 1 to 3%, of 24 endings of 6 low-index faces that aren't polar, each in its smallest cell, at chemical potentials midway between those of the film's equilibria with its two neighbouring solids.", "dft": "Plane-wave PAW DFT in our DFT code. Each adsorbed fragment and each step was calculated alone on a slab about 11 to 14 Å wide. Learned potentials proposed poses and paths, and rev-vdW-DF2 gave the structures and the adsorbates' harmonic vibrations. r²SCAN+rVV10, optB88-vdW and RPBE are single points on those. optB88-vdW is close kin to rev-vdW-DF2, so their agreement shows little. RPBE has no dispersion, and can leave a molecule unbound on those structures, which acts as a false barrier to its landing, so its kinetics means little for bulky precursors.", "network": "The steps were listed by rule: the loss of each ligand, the scissions of small fragments, chosen transfers of H and of ligands, and the ways to volatile products. A step outside that list may be faster. A metal complex or silane that any of our cycles doses is taken only in the pose in which it lands, even where a step makes it on the face. Some have a form that is lower by 0.2 to about 2 eV, so such a step can be far too slow. A larger ligand breaks down only by the one or two routes that a rough search with the learned potential PET-MAD found easiest, and takes H in one order. That choice matters: for one Ru precursor, adding other cycles' carbon fragments cut the growth 7 to 600 times, and the precursor's own deposition thousands of times.", "rates": "Harmonic transition-state theory, on the adsorbates' own modes less a saddle's lowest, with those under 50 cm⁻¹ raised to that, and ideal gases with their full entropy. There's no tunnelling, and equivalent paths count once. Diffusion and a molecule's landing in its adsorbed state are assumed to have no barrier. An atom joins or leaves a solid, with no barrier, as a bare adatom. On a flat face a lone one usually lies well above the solid, so the last ligand may leave more easily at a real step or island. A metal atom can also do so with one of the face's O, as at a kink, and in a further run with one halogen. Either can give etching, which may or may not be real. Where DFT's layers of a compound film's own elements, or of Al or Zn, gather into islands, atoms also pass straight between those and the solids, which can speed etching as well as growth, though a step's values are a lone adatom's. Other atoms first have to leave theirs.", "simulation": "Our own mean-field rate equations, with 15 sites a nm² and nothing fitted to measurements, ran from the clean face for up to 100 cycles. Residues can go on building up for thousands, so even a growth that isn't marked as still changing may later fall, or stop. By-products never return, one with a metal, Si or B but no C or H leaves no faster than its vapour pressure in that functional allows (where it isn't also a reactant, and the calculated solids and 100 Pa of O2 can make it up; RPBE's is often many powers of ten above the others', and can give false etching), and the face keeps its structure. In a cycle, residues stay on top and block the face, and a solid that their chemical potentials favour is only noted. The precursor was also run by itself, on the steps that all its cycles on this face share, and once more with its metal's carbides, nitrides, oxides and phosphides free to grow and one atomic layer of the film within reach. Any carbon of its own can also become graphite, with no barrier, in a third such run, and in no other. In those three its own O, and its N except on a nitride, are crowded as its other fragments are. No other solid has a surface of its own, so the model can miss the growth of an oxide that ends a real window. The cycles ended sooner only where they repeated exactly, or were very slow to integrate. Any others are marked as still changing if their deposit varied by over 5% plus 0.005 atoms a nm² in the last 30, unless they swing. A swing's mean can depend on the time steps. The metal and each calculated compound of the film's two elements can grow, with no barrier to nucleation or to mixing, though a bare metal atom reaches a compound only through its pure solid, and one atomic layer of the earlier film can react in each cycle, or in the whole of a reactant's run by itself. Many windows rest on that depth. Si or B that nothing takes up stays adsorbed, so its dose limits itself by assumption. Bare foreign adatoms that are under 1e-20 a site name no solid, unless the face also holds islands of them, or bare carbon chains.", "crowding": "A fragment's binding weakens as in DFT's layers of it, or of one with the same two or more atoms other than H, and steeply beyond the densest, which a small cell can make too sharp for a large ligand. Any other, and NH3, is raised by the layer's spreading pressure times its van der Waals footprint, and if it's volatile by at most its binding. Any attraction in DFT's layers is left out, unless single atoms gather into islands. A gas with a calculated vapour pressure counts as volatile above 1e-4 Pa, a sharp switch that can itself start or stop the growth. Only this cycle's own layers lend their curves, so another cycle on this face may crowd the same fragment differently. A molecule that may lie on top of the layer takes almost no room, so one that evaporates slowly can pile up past a layer. A metal complex's saddle is raised as its reactants are, and any other by the mean of its two sides. There are no hydrogen bonds between unlike species, so NH3 and H2O are hindered too much. In 5678 of our rev-vdW-DF2 calculations of a fragment or a saddle in a layer of another, made after this rule was chosen, the mean rise was 0.52 eV, and 0.80 eV by this rule, whose mean error was 0.50 eV (77% of the rises' mean size). 40% of those layers were of O, CO, Cl or F, and 75% on pure metals. A full layer can jam, since a step's products need their whole size in it, which can give a false lack of growth. Growth can be very sensitive to those sizes: making one residue 7% smaller cut one cycle's a hundredfold, and giving fragments that differ only in H their own sizes, in place of one, moved some onsets by over 200 K, in several functionals alike. The model also assumes that H crowds only H, that bare metal atoms crowd only each other, that a co-reactant's own O, N, halogen, Si, B, Al or Zn species crowd only each other (but for O beside a halide or oxide precursor), and that all the rest crowd each other. In DFT's layers those groups do crowd each other. The assumption stands in for a real layer's defects and for reactions on top of it, so the groups' amounts can add up to more than a real face holds. One further run has a single group. Where a layer was calculated in two cells, and its lone fragment binds more strongly in the wider one than in the narrower, that gain is left out, as is any smaller repulsion."}, "checks_against_measurements": ["This model missed our pass mark against published processes (70% of each outcome right, and temperatures within 50 K, better than guessing their median and 75% in order). So did an earlier version, whose cases guided its changes. It ran at its own doses, on flat faces, and is fitted to no case, but wasn't built blind to any. Growth counted, self-limited or not, at any temperature that the paper tried, unless one foreign solid stayed favoured. The figures are rev-vdW-DF2's. Its new cases are too few for a pass. Of 6 processes that grew the metal, it grew it in 3, but all of those are just old cases with one more dose. In 6 that grew an oxide or a nitride, it grew no metal, but nothing else either. For 7 precursors, its temperatures of decomposition were a mean 219 K from the published ones (42% of the absolute temperature; +162 K with its sign), or 120 K (23%; +40 K) if their carbon can become graphite, against 85 K for guessing their median. Many of the published ones are only upper bounds, and one is disputed. On the old cases, which are no test of the changes, it grew the metal in 19 of the 24 that did (RPBE in 4, and rev-vdW-DF2 in 2 if every adsorbate crowds every other), and wrongly in 3 of the 11 that didn't. It was off by 78 K (16%; +58 K) in 18 lowest reported temperatures of growth, against 47 K for guessing, and by 267 K (50%; +255 K) in 8 of decomposition, or 126 K (24%; +37 K) with graphite, against 86 K. Temperatures outside 50 to 650 °C count as those ends, and without graphite 9 of the 15 precursors didn't decompose below 650 °C. Most of the processes that grew the metal burn the ligands of Ru, Rh or Ir, and none confirms the model's growth from a chloride, or of a silicide or an aluminide.", "Against the tabulated enthalpies of 26 whole reactions of 12 precursors (halides, carbonyls and RuO₄), for each molecule of precursor, the mean absolute error was 1.57 eV (47% of the mean size) in rev-vdW-DF2, 1.59 (47%) in r²SCAN+rVV10, 1.94 (57%) in optB88-vdW and 1.76 (52%) in RPBE. Every one was too far uphill in every method, so the methods' spread doesn't show this error. VASP repeated three of them in all but RPBE, and was a further 0.05 to 0.36 eV uphill (2% to 13% of the error). In rev-vdW-DF2, 93 differences between them of over 0.3 eV (5.1 on average) were 15% off, and 95% had the right sign. So rev-vdW-DF2 missed our pass mark (0.5 eV and 15%). For 3 that burn two precursors' ligands, the mean absolute error was 5.53 eV (8.9% of the mean size) in rev-vdW-DF2, 4.46 (7.1%) in r²SCAN+rVV10, 5.67 (9.1%) in optB88-vdW and 4.88 (7.8%) in RPBE. So rev-vdW-DF2 missed our pass mark (the same).", "Against 15 barriers of small molecules on Ru, Rh, Ir and NiAl, derived from measurements (three are those of functionals that match molecular beams, one of them RPBE), the mean absolute error was 0.41 eV (46% of the mean size) in rev-vdW-DF2, 0.50 (55%) in r²SCAN+rVV10, 0.35 (39%) in optB88-vdW and 0.16 (18%) in RPBE. On average rev-vdW-DF2 put the 7 from the gas 0.56 eV (77%) too low, the 5 splittings on the surface 0.29 eV (31%) too low and the 3 recombinations 0.28 eV (22%) too high. In rev-vdW-DF2, 29 differences between them of over 0.2 eV (0.87 on average) were 58% off, and 86% had the right sign. So rev-vdW-DF2 missed our pass mark (0.2 eV and 25%, with differences under 50% off and 85% right in sign). RPBE met it. Trends between faces are barely tested. No measured case had a halogen, a precursor or a large ligand, or was on Mo or a silicide.", "Against 9 binding energies of H, O and small molecules on Ru, Rh and Ir, derived from measurements, the mean absolute error was 0.33 eV (29% of the mean size) in rev-vdW-DF2, 0.49 (43%) in r²SCAN+rVV10, 0.33 (29%) in optB88-vdW and 0.29 (25%) in RPBE. In rev-vdW-DF2, all of them were too strong. RPBE's error is mostly that of NH₃ and two alkanes, which it binds too weakly or not at all. In rev-vdW-DF2, 7 differences between them of over 0.2 eV (0.61 on average) were 25% off, and 100% had the right sign. So rev-vdW-DF2 missed our pass mark (0.2 eV and 25%, with differences under 50% off and 85% right in sign). Trends between faces are barely tested. No measured case had a halogen, a precursor or a large ligand, or was on Mo or a compound."], "this_network": {"fragments": 70, "steps": {"with a saddle": 105, "with no saddle on their lowest proposed path": 5, "with an estimated top": 2, "dropped, since a fragment of theirs falls apart by itself": 1}, "layers": 16}, "how_steps_are_given": "Each functional's list is the reaction energy and the barrier (electronic, in eV), and log10 of the rate constant per second at 200, 300 and 400 °C. All are for the bare face, and count from reactants that lie apart, so crowding changes them. A rate is the constant times each reactant's coverage, and a landing's is for one site at its dose's pressure. The bonds and the prefactor are rev-vdW-DF2's, and the prefactor goes with the electronic barrier at 300 °C. The lists of fastest steps rank only scissions, chosen transfers and desorption, and not additions or most other reverse steps, which may be faster.", "cycle": {"simulation": "rev-vdW-DF2's at 400 °C", "outcome": "etching, with solid C favoured; a dose converts or removes nearly all of the main solid within reach, so the amounts may depend on that assumed depth", "route": "A closed route for one unit of film, which doesn't run at any useful rate. It's pieced together from the commonest steps in any of that simulation's cycles, with a preference for taking up a co-reactant and for ordinary by-products.", "net": {"reaction": "NbBr5(g) + 13/4 SiH3N(CH3)2(g) → NbSi2(s) + 5/4 SiBr4(g) + 13/4 CH3NCH2(g) + 13/2 H2(g)", "electronic energy, and free energy at 200, 300 and 400 °C with each gas at 1 bar, in eV": {"rev-vdW-DF2": [2.71, -1.83, -2.61, -3.41], "r²SCAN+rVV10": [3.26, -1.28, -2.06, -2.86], "optB88-vdW": [3.31, -1.23, -2.01, -2.81], "RPBE": [2.4, -2.14, -2.92, -3.72]}, "agreement": "The functionals agree on the sign at 300 °C, where they differ by up to 0.91 eV, or 38% of its mean size.", "by_other_methods": {"about": "Enthalpy at 298 K, partly from measurement. The gases and the solid's free atoms are in each method, in Gaussians, with rev-vdW-DF2's vibrations. The atoms condense by their elements' measured enthalpies of sublimation (CRC Handbook, 2000), and a compound forms from its elements in rev-vdW-DF2. It has no spin–orbit coupling, whose lowering of a heavy atom would put deposition further downhill. No rate or simulation uses it. Against the tabulated enthalpies of 12 reductions of gaseous halides and oxides by H₂, the mean absolute error was 0.46 eV (20% of the mean size) in ωB97M-V, 0.55 (23%) in ωB97M(2) and 0.35 (15%) in CCSD(T). So ωB97M-V missed our pass mark (0.5 eV and 15%). On the 26 reactions by which the slabs' methods were checked, the mean absolute error was 0.72 eV (21% of the mean size) in ωB97M-V, 0.85 (25%) in ωB97M(2) and 0.32 (9.4%) in CCSD(T). On the 3 that burn ligands, the mean absolute error was 1.68 eV (2.7% of the mean size) in ωB97M-V, 1.68 (2.7%) in ωB97M(2) and 0.32 (2.1%) in CCSD(T) (on the 1 that gave a value). No scored case had Rh or Ir.", "enthalpy_at_25_°C_eV": {"CCSD(T)": 1.23, "ωB97M-V": 1.11, "ωB97M(2)": 1.68}}}, "doses": [{"dose": "NbBr5", "sum": "NbBr5(g) + 13/4 Si* → NbSi2(s) + 5/4 SiBr4(g)", "steps": [{"step": "NbBr5(g) → NbBr5*", "rev-vdW-DF2": [-2.9, 0.0, 3.6, 3.5, 3.5], "r²SCAN+rVV10": [-2.97, 0.0, 3.6, 3.5, 3.5], "optB88-vdW": [-2.74, 0.0, 3.6, 3.5, 3.5], "RPBE": [-1.08, 0.0, 3.6, 3.5, 3.5]}, {"step": "NbBr5* → NbBr4* + Br*, with no saddle by assumption", "note": "Many starts of NbBr5* fell apart as they relaxed on the learned potential PET-MAD, so the simulation lets it split and rejoin with no saddle, beside any path that has one. DFT didn't test that.", "reaction_energy_eV": {"rev-vdW-DF2": -0.97, "r²SCAN+rVV10": -1.09, "optB88-vdW": -0.92, "RPBE": -1.0}}, {"step": "NbBr4* → NbBr3* + Br*", "rev-vdW-DF2": [-0.6, 0.13, 11.1, 11.3, 11.5], "r²SCAN+rVV10": [-0.83, 0.11, 11.3, 11.5, 11.7], "optB88-vdW": [-0.65, 0.14, 11.1, 11.3, 11.5], "RPBE": [-0.64, 0.12, 11.3, 11.5, 11.6], "bonds_at_the_saddle": "Nb–Br 3.33 Å", "log10_prefactor": 12.5}, {"step": "NbBr3* → NbBr2* + Br*", "rev-vdW-DF2": [-0.19, 0.36, 9.0, 9.7, 10.2], "r²SCAN+rVV10": [-0.04, 0.56, 6.9, 7.9, 8.6], "optB88-vdW": [-0.11, 0.38, 8.8, 9.5, 10.0], "RPBE": [0.16, 0.31, 9.6, 10.1, 10.5], "bonds_at_the_saddle": "Nb–Br 3.38 Å", "log10_prefactor": 12.8}, {"step": "NbBr2* → NbBr* + Br*", "rev-vdW-DF2": [-0.02, 0.38, 9.0, 9.7, 10.2], "r²SCAN+rVV10": [-0.15, 0.32, 9.6, 10.2, 10.6], "optB88-vdW": [-0.01, 0.38, 9.0, 9.7, 10.2], "RPBE": [-0.54, 0.0, 13.0, 13.1, 13.1], "bonds_at_the_saddle": "Nb–Br 3.42 Å", "log10_prefactor": 13.0}, {"step": "NbBr* → Nb* + Br*", "rev-vdW-DF2": [0.74, 1.02, 1.5, 3.4, 4.7], "r²SCAN+rVV10": [0.55, 1.09, 0.8, 2.8, 4.3], "optB88-vdW": [0.78, 1.05, 1.2, 3.2, 4.5], "RPBE": [0.98, 1.2, -0.4, 1.8, 3.4], "bonds_at_the_saddle": "Nb–Br 3.50 Å", "log10_prefactor": 12.4}, {"step": "Br* + Si* → SiBr*", "times": "5/4", "note": "Its lowest proposed path had no saddle. Any further barrier is the height of a pose on that path over the lowest one.", "rev-vdW-DF2": [0.17, 0.69, 5.5, 6.8, 7.7], "r²SCAN+rVV10": [0.18, 0.9, 3.3, 5.0, 6.1], "optB88-vdW": [0.22, 0.77, 4.7, 6.1, 7.1], "RPBE": [0.07, 0.81, 4.3, 5.8, 6.8], "log10_prefactor": 12.9}, {"step": "SiBr* + Br* → SiBr2*", "times": "5/4", "rev-vdW-DF2": [0.99, 1.05, 1.6, 3.5, 4.9], "r²SCAN+rVV10": [1.1, 1.19, 0.0, 2.3, 3.8], "optB88-vdW": [0.92, 0.99, 2.2, 4.1, 5.3], "RPBE": [0.93, 1.06, 1.5, 3.4, 4.8], "bonds_at_the_saddle": "Si–Br 2.57 Å", "log10_prefactor": 12.7}, {"step": "SiBr2* + Br* → SiBr3*", "times": "5/4", "note": "Its lowest proposed path had no saddle. Any further barrier is the height of a pose on that path over the lowest one.", "rev-vdW-DF2": [0.42, 0.51, 7.6, 8.6, 9.3], "r²SCAN+rVV10": [0.54, 0.65, 6.1, 7.4, 8.3], "optB88-vdW": [0.35, 0.47, 8.0, 9.0, 9.7], "RPBE": [0.36, 0.49, 7.8, 8.8, 9.5], "log10_prefactor": 13.1}, {"step": "SiBr3* + Br* → SiBr4*", "times": "5/4", "rev-vdW-DF2": [1.55, 1.82, -6.9, -3.5, -1.2], "r²SCAN+rVV10": [1.49, 1.86, -7.4, -3.9, -1.5], "optB88-vdW": [1.41, 1.73, -5.9, -2.7, -0.5], "RPBE": [0.97, 1.52, -3.7, -0.9, 1.1], "bonds_at_the_saddle": "Si–Br 2.38 Å", "log10_prefactor": 12.5}, {"step": "SiBr4* → SiBr4(g)", "times": "5/4", "rev-vdW-DF2": [0.51, 0.51, 11.8, 12.6, 13.0], "r²SCAN+rVV10": [0.51, 0.51, 11.8, 12.5, 13.0], "optB88-vdW": [0.63, 0.63, 10.5, 11.5, 12.1], "RPBE": [-0.27, 0.0, 13.0, 13.1, 13.1], "log10_prefactor": 17.0}, {"step": "Nb* → Nb(s)", "reaction_energy_eV": {"rev-vdW-DF2": -0.3, "r²SCAN+rVV10": 0.05, "optB88-vdW": -0.34, "RPBE": -0.16}}, {"step": "1/2 Nb(s) + Si* → 1/2 NbSi2(s)", "times": "2", "reaction_energy_eV": {"rev-vdW-DF2": -0.68, "r²SCAN+rVV10": -0.78, "optB88-vdW": -0.56, "RPBE": -0.66}}]}, {"dose": "SiH3N(CH3)2", "sum": "13/4 SiH3N(CH3)2(g) → 13/4 CH3NCH2(g) + 13/2 H2(g) + 13/4 Si*", "steps": [{"step": "SiH3N(CH3)2(g) → SiH3N(CH3)2*", "times": "13/4", "rev-vdW-DF2": [-1.71, 0.0, 5.0, 4.9, 4.9], "r²SCAN+rVV10": [-1.84, 0.0, 5.0, 4.9, 4.9], "optB88-vdW": [-1.52, 0.0, 5.0, 4.9, 4.9], "RPBE": [-0.55, 0.0, 4.3, 3.5, 2.9]}, {"step": "SiH3N(CH3)2* → SiH2N(CH3)2* + H*", "times": "13/4", "rev-vdW-DF2": [-0.46, 0.06, 13.0, 13.0, 13.1], "r²SCAN+rVV10": [-0.53, 0.06, 13.0, 13.1, 13.1], "optB88-vdW": [-0.55, 0.08, 12.8, 12.9, 13.0], "RPBE": [-0.49, 0.08, 12.8, 12.9, 13.0], "bonds_at_the_saddle": "Si–H 2.06 Å", "log10_prefactor": 13.6}, {"step": "SiH2N(CH3)2* → SiHN(CH3)2* + H*", "times": "13/4", "rev-vdW-DF2": [-0.19, 0.31, 10.5, 11.0, 11.3], "r²SCAN+rVV10": [-0.18, 0.37, 9.8, 10.4, 10.8], "optB88-vdW": [-0.05, 0.45, 9.0, 9.7, 10.2], "RPBE": [-0.05, 0.43, 9.2, 9.9, 10.4], "bonds_at_the_saddle": "Si–H 2.19 Å", "log10_prefactor": 13.7}, {"step": "SiHN(CH3)2* → N(CH3)2* + SiH*", "times": "13/4", "rev-vdW-DF2": [-0.43, 0.3, 10.0, 10.6, 10.9], "r²SCAN+rVV10": [-0.48, 0.33, 9.7, 10.3, 10.7], "optB88-vdW": [-0.43, 0.28, 10.3, 10.8, 11.1], "RPBE": [-0.39, 0.25, 10.6, 11.0, 11.3], "bonds_at_the_saddle": "N–Si 2.49 Å", "log10_prefactor": 13.2}, {"step": "N(CH3)2* → CH3NCH2* + H*", "times": "13/4", "rev-vdW-DF2": [0.27, 1.36, 0.0, 2.3, 3.9], "r²SCAN+rVV10": [0.28, 1.52, -1.8, 0.8, 2.6], "optB88-vdW": [0.28, 1.45, -1.0, 1.4, 3.1], "RPBE": [0.38, 1.46, -1.1, 1.4, 3.1], "bonds_at_the_saddle": "C–H 1.50 Å", "log10_prefactor": 14.2}, {"step": "CH3NCH2* → CH3NCH2(g)", "times": "13/4", "rev-vdW-DF2": [1.84, 1.84, -0.5, 2.7, 5.0], "r²SCAN+rVV10": [1.97, 1.97, -1.9, 1.6, 4.0], "optB88-vdW": [1.84, 1.84, -0.5, 2.7, 5.0], "RPBE": [0.87, 0.87, 9.8, 11.3, 12.3], "log10_prefactor": 18.9}, {"step": "SiH* → Si* + H*", "times": "13/4", "rev-vdW-DF2": [0.01, 0.75, 6.1, 7.4, 8.3], "r²SCAN+rVV10": [0.0, 0.91, 4.4, 6.0, 7.1], "optB88-vdW": [-0.05, 0.79, 5.7, 7.1, 8.1], "RPBE": [0.01, 0.77, 5.9, 7.2, 8.2], "bonds_at_the_saddle": "Si–H 1.95 Å", "log10_prefactor": 14.0}, {"step": "2 H* → H2*", "times": "13/2", "note": "Its top is the highest of several saddles.", "rev-vdW-DF2": [0.68, 1.35, -0.7, 1.9, 3.7], "r²SCAN+rVV10": [0.78, 1.51, -2.5, 0.4, 2.5], "optB88-vdW": [0.68, 1.31, -0.3, 2.2, 4.0], "RPBE": [0.61, 1.27, 0.1, 2.6, 4.3], "bonds_at_the_saddle": "H–H 0.77 Å", "log10_prefactor": 13.7}, {"step": "H2* → H2(g)", "times": "13/2", "rev-vdW-DF2": [0.23, 0.23, 13.0, 13.1, 13.1], "r²SCAN+rVV10": [0.3, 0.3, 12.4, 12.8, 13.1], "optB88-vdW": [0.16, 0.16, 13.0, 13.1, 13.1], "RPBE": [0.02, 0.02, 13.0, 13.1, 13.1], "log10_prefactor": 15.1}]}]}, "competing_reactions": {"fastest_steps_of_each_reactant_and_ligand": {"NbBr5*": [{"step": "NbBr5* → NbBr4* + Br*, with no saddle by assumption", "values": "as above"}, {"step": "NbBr5* → NbBr4* + Br*", "rev-vdW-DF2": [-0.97, 0.13, 11.3, 11.5, 11.7], "r²SCAN+rVV10": [-1.09, 0.11, 11.5, 11.7, 11.9], "optB88-vdW": [-0.92, 0.13, 11.3, 11.6, 11.7], "RPBE": [-1.0, 0.12, 11.5, 11.7, 11.8], "bonds_at_the_saddle": "Nb–Br 3.16 Å", "log10_prefactor": 12.7}, {"step": "NbBr5* + Si* → NbBr4* + SiBr*", "note": "In DFT further bonds parted beyond its top.", "rev-vdW-DF2": [-0.81, 0.44, 8.2, 9.0, 9.6], "r²SCAN+rVV10": [-0.91, 0.48, 7.8, 8.7, 9.3], "optB88-vdW": [-0.7, 0.51, 7.4, 8.3, 9.0], "RPBE": [-0.93, 0.52, 7.4, 8.3, 9.0], "bonds_at_the_saddle": "Nb–Br 3.48 Å, Br–Si 3.39 Å", "log10_prefactor": 12.9}, {"step": "NbBr5* → NbBr5(g)", "rev-vdW-DF2": [2.9, 2.9, -11.9, -6.7, -3.1], "r²SCAN+rVV10": [2.97, 2.97, -12.7, -7.4, -3.7], "optB88-vdW": [2.74, 2.74, -10.2, -5.3, -1.9], "RPBE": [1.08, 1.08, 7.4, 9.2, 10.5], "log10_prefactor": 18.7}], "SiH3N(CH3)2*": [{"step": "SiH3N(CH3)2* → SiH2N(CH3)2* + H*", "values": "as above"}, {"step": "SiH3N(CH3)2* → N(CH3)2* + SiH3*", "rev-vdW-DF2": [-0.28, 0.31, 10.2, 10.7, 11.0], "r²SCAN+rVV10": [-0.3, 0.38, 9.4, 10.0, 10.5], "optB88-vdW": [-0.41, 0.31, 10.1, 10.7, 11.0], "RPBE": [-0.23, 0.35, 9.8, 10.3, 10.7], "bonds_at_the_saddle": "N–Si 2.53 Å", "log10_prefactor": 13.4}, {"step": "SiH3N(CH3)2* → SiH3N(CH3)2(g)", "rev-vdW-DF2": [1.71, 1.71, 1.3, 4.4, 6.5], "r²SCAN+rVV10": [1.84, 1.84, -0.1, 3.2, 5.5], "optB88-vdW": [1.52, 1.52, 3.3, 6.0, 7.9], "RPBE": [0.55, 0.55, 13.0, 13.1, 13.1], "log10_prefactor": 19.4}]}, "the_precursor_alone": {"about": "One dose and purge of the precursor on the clean face at 400 °C, in rev-vdW-DF2's simulation.", "gases_given_off_less_taken_up_per_nm2": {"NbBr4(g)": 230, "NbBr5(g)": -230, "Br2(g)": 87, "SiBr2(g)": 6.0, "SiBr4(g)": 4.0, "Br(g)": 0.072}, "left_on_each_nm2": {"Br*": 6.5}, "doubt": "For its gases to leave at 400 °C, the model's crowding has to weaken their binding: Br2's by at least 1.8 eV. On a real face they may stay, or react in another way.", "one_of_its_routes": "NbBr5(g) → NbBr4(g) + 1/2 Br2(g)", "steps": [{"step": "NbBr5(g) → NbBr5*", "values": "as above"}, {"step": "NbBr5* → NbBr4* + Br*, with no saddle by assumption", "values": "as above"}, {"step": "NbBr4* → NbBr4(g)", "rev-vdW-DF2": [3.36, 3.36, -16.3, -10.3, -6.1], "r²SCAN+rVV10": [3.32, 3.32, -15.8, -9.9, -5.7], "optB88-vdW": [3.16, 3.16, -14.2, -8.5, -4.6], "RPBE": [1.64, 1.64, 2.0, 4.8, 6.8], "log10_prefactor": 19.3}, {"step": "2 Br* → Br2(g)", "times": "1/2", "note": "No minimum was found for Br2*, whose pieces stand for it.", "rev-vdW-DF2": [4.04, 4.04, -26.6, -19.3, -14.2], "r²SCAN+rVV10": [4.4, 4.4, -30.5, -22.5, -16.9], "optB88-vdW": [4.01, 4.01, -26.3, -19.0, -13.9], "RPBE": [3.23, 3.23, -18.0, -12.2, -8.1], "log10_prefactor": 16.2}]}, "by_thermodynamics": {"about": "Each reactant's most favourable overall reaction by itself or with the film, whatever its rate, among the calculated solids and this network's gases, by rev-vdW-DF2's free energy at 300 °C.", "NbBr5": {"reaction": "1.321 NbSi2(s) + NbBr5(g) → 0.4643 Nb5Si3(s) + 5/4 SiBr4(g)", "electronic energy, and free energy at 200, 300 and 400 °C with each gas at 1 bar, in eV": {"rev-vdW-DF2": [-0.17, -0.28, -0.3, -0.32], "r²SCAN+rVV10": [-0.36, -0.48, -0.5, -0.52], "optB88-vdW": [-0.18, -0.3, -0.32, -0.34], "RPBE": [-0.28, -0.39, -0.41, -0.43]}, "agreement": "The functionals agree on the sign at 300 °C, where they differ by up to 0.20 eV, or 52% of its mean size."}, "SiH3N(CH3)2": {"reaction": "7/12 NbSi2(s) + SiH3N(CH3)2(g) → 1/4 Si3N4(s) + 7/12 NbC(s) + 17/12 SiC(s) + 9/2 H2(g)", "electronic energy, and free energy at 200, 300 and 400 °C with each gas at 1 bar, in eV": {"rev-vdW-DF2": [-1.66, -3.95, -4.28, -4.62], "r²SCAN+rVV10": [-1.75, -4.05, -4.38, -4.72], "optB88-vdW": [-1.89, -4.18, -4.51, -4.85], "RPBE": [-0.48, -2.78, -3.11, -3.45]}, "agreement": "The functionals agree on the sign at 300 °C, where they differ by up to 1.40 eV, or 34% of its mean size."}}, "decomposition_in_the_gas": {"method": "Single points in Gaussian bases in our DFT code, on PBE0-D3(BJ) structures, for the single steps that a search with the learned potential OrbMol-v2 found likeliest. Saddles have transition-state theory's rates, and bonds that break without one a ceiling, from rejoining at every collision. The rates are for 10 Pa of the vapour in 100 Pa of N2, and are forward ones alone, so less is lost where the products rejoin. Surfaces, chains and routes of several steps aren't counted, and can be far faster. Against 5 measured rates of silanes' and aluminium alkyls' eliminations at high pressure, the rates were off by a mean factor of 18.1 in ωB97M-V, 19.8 in PBE0-D3(BJ) and 86.0 in r²SCAN-D4. As free-energy barriers, in ωB97M-V, 8 differences between them of over 0.2 eV (0.68 on average) were 29% off, and 100% had the right sign. So ωB97M-V missed our pass mark (tenfold, with differences under 50% off and 85% right in sign). No transition metal's rate was checked, nor the slowing at low pressure. These rates aren't in the simulation.", "NbBr5": {"fastest_at_400_°C": "NbBr5 → NbBr4 + Br", "doubts": ["Some of these results are doubtful; see the notes after them."], "log10 of a ceiling on the calculated channels' forward rate per second at 200, 300 and 400 °C": {"ωB97M-V": [-3.3, -0.5, 1.4], "PBE0-D3(BJ)": [-6.2, -2.6, -0.3], "r²SCAN-D4": [-8.3, -4.1, -1.5], "ωB97M(2)": [-6.5, -2.8, -0.4], "CCSD(T)": [-5.9, -2.4, -0.1]}, "notes_on_the_results": {"doubts": ["ωB97M-V's energy of NbBr5 → NbBr4 + Br is 27 kJ/mol below CCSD(T)'s 224 (both electronic), so the main value is unsure."]}}, "SiH3N(CH3)2": {"fastest_at_400_°C": "SiH3N(CH3)2 → SiHN(CH3)2 + H2", "log10 of the calculated channels' forward rate per second at 200, 300 and 400 °C": {"ωB97M-V": [-14.8, -9.8, -6.3], "PBE0-D3(BJ)": [-13.4, -8.7, -5.3], "r²SCAN-D4": [-12.9, -8.3, -4.9], "ωB97M(2)": [-15.8, -10.6, -7.0], "CCSD(T)": [-15.0, -10.0, -6.5]}}}}, "simulated_growth": {"about": "Simulated every 25 °C. Growth is the metal's atoms a nm² in the last cycle, and counts from 0.15. It's unlimited, as in chemical vapour deposition, if it's over 30 or if a dose of the precursor by itself still deposits over a quarter as much after 200 to 1,900 s of it, on the shared steps, which lack any traps or routes that this cycle's add. That deposit may then still be changing, by tenfold or more. What one reactant deposits otherwise is named at about that share, and etching is a net loss of the metal. Such rates assume an endless supply of gas. Self-limited growth needn't be saturated, since the cycle may clear the residues that stop a reactant by itself. A window is where growth is self-limited, the metal's share of the deposit is within 9 at.% of the film's, the precursor doesn't go on depositing with its residues, and no foreign solid is named. One is named only if it's favoured at the end of every dose (in unlimited growth, of the precursor's), among the elements and the incomplete set of compounds, nearly all binary, that were calculated. The face also has to hold over one atom a nm² of each of its foreign elements, even if only in whole ligands, so a solid may be favoured within a window too. Of several, the one that gains most for each of its atoms is named, though another may be more stable. All four functionals put every checked deposition from a halide, a carbonyl or RuO4 too far uphill, by about half of its enthalpy's mean size, so a lack of growth, or etching, may be false even where they agree.", "doubt": "NbBr4 leaves as fast as its vapour pressure in the model allows at 50 °C in rev-vdW-DF2; 50 °C in r²SCAN+rVV10; 100 °C in optB88-vdW. That rate is an upper bound, and the pressure can be several powers of ten off, so any etching, onset or end of growth there is unsure. In rev-vdW-DF2 at 175 and 225 to 400 °C a dose converts or removes nearly all of the main solid in the one layer within reach, so with a deeper reach it might go on. Near or below the simulated amounts of Br*, NH*, N* and Si*, DFT's layers rebuild the face or react, so their saturation is unsure, and a real face may go on reacting.", "rev-vdW-DF2": {"outcomes": {"50 to 150 °C": "no growth of NbSi2, with solid Si3N4 favoured", "200 °C": "no growth of NbSi2, with solid Si3N4 favoured", "225 to 650 °C": "etching, with solid C favoured; a dose converts or removes nearly all of the main solid within reach, so the amounts may depend on that assumed depth"}, "°C": [100, 150, 200, 250, 300, 350, 400], "Nb in a cycle": [0, 0, 0, -5.0, -5.0, -5.0, -5.0], "Si in a cycle": [-0.0068, 0, -10, -10, -10, -10], "Nb from the precursor alone": [0, "etches all within reach", "etches all within reach", "etches all within reach", "etches all within reach", "etches all within reach", "etches all within reach"], "still_changing_in_the_last_cycle": "125 and 200 °C", "where_the_film_loses_almost_only_Si,_which_can't_last": "75 to 100 °C"}, "r²SCAN+rVV10": {"outcomes": {"50 °C": "no growth of NbSi2, with solid Si3N4 favoured", "75 to 125 °C": "no growth of NbSi2, with solid Nb3Br8 favoured", "150 to 175 °C": "no growth of NbSi2, with solid Si3N4 favoured", "225 to 250 °C": "no growth of NbSi2, with solid Si3N4 favoured", "275 to 650 °C": "etching, with solid C favoured; a dose converts or removes nearly all of the main solid within reach, so the amounts may depend on that assumed depth"}, "°C": [100, 150, 200, 250, 300, 350, 400], "Nb in a cycle": [0, 0, -0.014, -5.0, -5.0, -5.0], "Si in a cycle": [0, -0.034, -10, -10, -10], "Nb from the precursor alone": [0, -0.063, "etches all within reach", "etches all within reach", "etches all within reach", "etches all within reach", "etches all within reach"], "still_changing_in_the_last_cycle": "50, 100, 150, 200 and 250 °C", "where_the_film_loses_almost_only_Si,_which_can't_last": "75 °C"}, "optB88-vdW": {"outcomes": {"50 to 100 °C": "no growth of NbSi2, with solid Si3N4 favoured", "125 to 175 °C": "no growth of NbSi2, with solid C favoured", "200 °C": "no growth of NbSi2, with solid Si3N4 favoured", "225 °C": "etching, with solid Si3N4 favoured; a dose converts or removes nearly all of the main solid within reach, so the amounts may depend on that assumed depth", "250 to 650 °C": "etching, with solid C favoured; a dose converts or removes nearly all of the main solid within reach, so the amounts may depend on that assumed depth"}, "°C": [100, 150, 200, 250, 300, 350, 400], "Nb in a cycle": [0, 0, -0.053, -5.0, -5.0, -5.0, -5.0], "Si in a cycle": [0, 0, -0.11, -10, -10, -10, -10], "Nb from the precursor alone": [0, "etches all within reach", "etches all within reach", "etches all within reach", "etches all within reach", "etches all within reach", "etches all within reach"], "at_200_°C_where_the_cycles_give_no_growth": {"left_on_each_nm2": {"N*": 13}}}, "RPBE": {"outcomes": {"50 to 125 °C": "no growth of NbSi2", "150 °C": "no growth of NbSi2, with solid Si3N4 favoured", "175 to 200 °C": "etching, with solid Si3N4 favoured", "225 to 650 °C": "etching; a dose converts or removes nearly all of the main solid within reach, so the amounts may depend on that assumed depth"}, "°C": [100, 150, 200, 250, 300, 350, 400], "Nb in a cycle": [-0.046, -0.1, -2.5, -5.0, -5.0, -5.0, -5.0], "Si in a cycle": [-0.092, -5.0, -10, -10, -10, -10], "Nb from the precursor alone": ["etches all within reach", "etches all within reach", "etches all within reach", "etches all within reach", "etches all within reach", "etches all within reach", "etches all within reach"], "still_changing_in_the_last_cycle": "50 °C", "at_150_°C_where_the_cycles_give_no_growth": {"left_on_each_nm2": {"SiN(CH3)2*": 4.5, "Br*": 3.1, "N(CH3)2*": 1.8, "H*": 1.8}}}, "rev-vdW-DF2, if every adsorbate crowds every other": {"50 °C": "no growth of NbSi2", "75 to 125 °C": "no growth of NbSi2, with solid Nb3Br8 favoured", "150 to 225 °C": "no growth of NbSi2, with solid Si3N4 favoured", "250 to 300 °C": "etching, with solid Si3N4 favoured; a dose converts or removes nearly all of the main solid within reach, so the amounts may depend on that assumed depth", "325 to 650 °C": "etching; a dose converts or removes nearly all of the main solid within reach, so the amounts may depend on that assumed depth"}, "rev-vdW-DF2, if a metal atom can join or leave the film with one halogen, as at a kink": {"50 to 100 °C": "no growth of NbSi2, with solid Si3N4 favoured", "125 to 150 °C": "etching, with solid Si3N4 favoured", "175 °C": "no growth of NbSi2, with solid Si3N4 favoured", "200 °C": "etching, with solid Si3N4 favoured; a dose converts or removes nearly all of the main solid within reach, so the amounts may depend on that assumed depth", "225 °C": "etching; a dose converts or removes nearly all of the main solid within reach, so the amounts may depend on that assumed depth", "250 to 650 °C": "etching, with solid C favoured; a dose converts or removes nearly all of the main solid within reach, so the amounts may depend on that assumed depth"}}, "one_simulated_cycle": {"about": "Cycle 3 of rev-vdW-DF2's simulation at 400 °C, on each nm². Only the largest amounts are given.", "doses": [{"dose": "NbBr5", "gases_given_off_less_taken_up": {"NbBr4(g)": 230, "NbBr5(g)": -230, "Br2(g)": 73, "SiBr2(g)": 21, "SiBr4(g)": 4.2, "C2H2(g)": 1.2, "Br(g)": 0.073}, "left_after_its_purge": {"Br*": 3.6, "C2*": 2.1}, "change_in_solids": {"NbSi2(s)": -5.0}}, {"dose": "SiH3N(CH3)2", "gases_given_off_less_taken_up": {"H2(g)": 44, "SiH3N(CH3)2(g)": -17, "HCN(g)": 8.6, "CH3NCH2(g)": 7.6, "C2H2(g)": 1.8, "SiBr2(g)": 1.6, "HN(CH3)2(g)": 0.9}, "left_after_its_purge": {"Si*": 15, "CHC*": 2.4, "C2*": 0.84}, "change_in_solids": {}}]}, "simulated_window_up_to_400_°C": {"rev-vdW-DF2": "none", "r²SCAN+rVV10": "none", "optB88-vdW": "none", "RPBE": "none", "agreement": "No functional has one.", "rev-vdW-DF2, if every adsorbate crowds every other": "none", "rev-vdW-DF2, if a metal atom can join or leave the film with one halogen, as at a kink": "none"}}